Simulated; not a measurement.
{"step": "H in the O vacancy → the vacancy + H on a nearby anion, in a cell of charge +1", "site": "a vacancy of O", "place": "1.9 Å into the amorphous Al₂O₃ from interface 1, bixbyite In₂O₃(001) under amorphous Al₂O₃", "stack": "amorphous Al₂O₃ on bixbyite In₂O₃(001)", "series": ["the reactions of one O vacancy (at O203, a vacancy of O) in a stack of amorphous Al₂O₃ on bixbyite In₂O₃(001), by the reagent", "the step H in the O vacancy → the vacancy + H on a nearby anion, in a cell of charge +1, at the O vacancy of amorphous Al₂O₃ in a stack of amorphous Al₂O₃ on bixbyite In₂O₃(001), by its depth at interface 1, bixbyite In₂O₃(001) under amorphous Al₂O₃"], "model": "The clean cell has 230 atoms and is 10.2 × 10.2 Å in the plane. It repeats 15 Å of bixbyite In₂O₃ and 12 Å of amorphous Al₂O₃, with no vacuum. The periodic stack has 15 Å of bixbyite In₂O₃(001), at its own lattice, and 12 Å of amorphous Al₂O₃, with two abrupt interfaces and no hydrogen. The glass was melted and quenched between the crystal's faces, with springs to keep the crystal whole, on the learned potential NEP89, and then annealed on the learned potential PET-MAD, while a restraint kept the layers from polarising along the normal. This one was chosen from 8 that r²SCAN relaxed, by their energies, gaps, built-in fields and odd coordinations. r²SCAN aged it by keeping whichever of 140 local disturbances lowered it, and relaxed its atoms and its period. It is one model of many possible local structures. The disorder of so small a cell leaves a built-in field of about 0.5 V/nm in the film, in HSE06, which shifts its levels with depth.", "method": "Plane-wave PAW DFT in our DFT code, with waves that fade out about a cutoff of 510 eV and end at 561, the one k-point (¼, ¼, ¼) and 0.01 eV of Gaussian smearing. A model of springs sketched routes for this step, with its possible partners and the sides from which they meet. A learned potential followed those, and proposed 4 routes. The meta-GGA r²SCAN took a single point at each one's top, and relaxed the ends of the lowest 1, with all atoms free in a fixed lattice. It ran a climbing-image nudged elastic band of five inner images on 1 of them. The screened hybrid HSE06 then relaxed that route's ends and band again. The values in the double range-separated hybrid HISS are single points on HSE06's structures. A charge's periodic images are removed by this study's own solution of Komsa and Pasquarello's model for layered dielectrics. A band edge is the bulk's in the same functional, lined up by the potential in its layer. Every functional's start, top and end were solved with a search for lower electronic states. This is one step at one site of one model, and another mechanism can be lower. The energies have no vibrations, tunnelling or temperature.", "known_errors": "Against 10 measured activation energies of H₂'s reaction with dangling bonds and of the H's loss, with zero-point terms, HSE06 was 0.35 eV off on average (16% of their size). That missed our marks, but beat predicting no change between like cases. The others' mean misses were: HISS 0.36 eV (17%), r²SCAN 0.39 eV (18%). At the Si and Ge of a channel, its barriers counted from H₂ in the gas were on average 0.33 eV too low (21%), and its energies to free an H atom 0.48 eV too high (18%). Some of the measured barriers count from H₂ dissolved in the oxide, which could move that first error by 0.1 eV (6%) either way. Those are all in Si, SiGe, SiC or SiO₂, and no other material's, passivant's or step's energy was checked. In 162 cases drawn at random, a wider search from another seed found a top over 0.1 eV lower in r²SCAN for 11, by up to 1.05 eV (65% of its barrier). In 124 cases, VASP's r²SCAN barrier on the same structures differed by 0.01 eV on average (0.9%).", "conventions": "The reaction energy is the end's less the start's. Each is this route's own local minimum, with the reactants or the products side by side, and their lowest form can lie well under it. Atoms keep their numbers in the clean stack, but for added ones and the site's own H, which follow those, and z runs across the layers. Each near atom is given in one periodic image, so a bond may cross the cell's edge. An IAO charge is an atom's charge in our DFT code's intrinsic atomic orbitals. This thin cell's gap is wider than the bulk's, so it can hold a carrier on atoms that it would leave in a thick layer.", "bonds_in_HSE06": {"broken": ["Al140–O216", "Al143–O206", "Al143–H231"], "formed": ["Al140–Al143", "O206–H231"]}, "barrier_eV": {"HSE06": 2.2, "HISS": 2.36, "r²SCAN": 2.25}, "reverse_barrier_eV": {"HSE06": 0.32, "HISS": 0.38, "r²SCAN": 0.2}, "reaction_energy_eV": {"HSE06": 1.88, "HISS": 1.99, "r²SCAN": 2.06}, "agreement_of_the_functionals": {"spread_of_the_barrier": "0.16 eV, or 7% of HSE06's barrier", "all_give_the_reaction_energy_one_sign": true}, "paths": {"HSE06": {"distance_along_it_angstrom": [0.0, 0.43, 0.94, 1.34, 1.82, 2.27, 2.9], "uncorrected_energy_eV": [0.0, 0.1, 0.49, 0.8, 1.48, 2.21, 1.89], "lengths_angstrom": {"Al140–Al143": [3.55, 3.38, 3.3, 3.22, 3.07, 2.96, 2.82], "Al140–O216": [1.96, 2.19, 2.42, 2.62, 2.82, 2.9, 3.02], "Al143–O206": [1.93, 1.98, 2.41, 2.68, 2.77, 2.71, 2.92], "Al143–H231": [1.65, 1.65, 1.62, 1.62, 1.67, 1.81, 2.09], "O206–H231": [2.52, 2.42, 2.38, 2.26, 1.82, 1.29, 0.99]}}, "r²SCAN": {"distance_along_it_angstrom": [0.0, 0.46, 0.94, 1.36, 1.88, 2.31, 2.84], "uncorrected_energy_eV": [0.0, 0.09, 0.47, 0.84, 1.61, 2.26, 2.06], "lengths_angstrom": {"Al140–Al143": [3.51, 3.32, 3.26, 3.19, 3.04, 2.94, 2.82], "Al140–O216": [1.98, 2.28, 2.48, 2.67, 2.85, 2.92, 3.02], "Al143–O206": [1.93, 1.95, 2.32, 2.64, 2.77, 2.71, 2.89], "Al143–H231": [1.65, 1.66, 1.62, 1.62, 1.67, 1.82, 2.05], "O206–H231": [2.51, 2.42, 2.35, 2.23, 1.78, 1.27, 1.01]}}}, "hydrogen's_vibrations_in_r²SCAN": {"moving_atoms_with_all_others_held": ["H231"], "harmonic_modes_per_cm": {"start": [734, 847, 1698], "top": ["1160i", 1060, 1440], "end": [909, 1101, 2744]}, "zero_point_energy_to_add_eV": {"barrier": {"H": -0.048, "D": -0.034}, "reverse_barrier": {"H": -0.14, "D": -0.099}, "reaction_energy": {"H": 0.092, "D": 0.065}}}, "rates": {"about": "Estimates as (kT/h) exp(−barrier/kT), with any zero-point term above, and with no entropy or tunnelling. They are for atoms that already lie as at that end, so the supply of a reactant isn't in them. A barrier under 0.15 eV has none, nor has a path with no top between its ends, or an end that is held or that lies over a dip. The isotope ratio is from the harmonic partition functions of the modes above. An error of 0.1 eV is a factor of 18 at 125 °C, and of 6 at 400 °C.", "forward at 125 °C": {"log10_per_second": {"HSE06": -14.3, "HISS": -16.3, "r²SCAN": -15.0}, "spread_in_decades": 2.0, "rate_over_that_with_D_for_every_moving_H": 1.7}, "forward at 400 °C": {"log10_per_second": {"HSE06": -3.0, "HISS": -4.2, "r²SCAN": -3.3}, "spread_in_decades": 1.2, "rate_over_that_with_D_for_every_moving_H": 1.5}, "reverse at 125 °C": {"log10_per_second": {"HSE06": 10.6, "HISS": 9.9}, "spread_in_decades": 0.7, "rate_over_that_with_D_for_every_moving_H": 3.4}, "reverse at 400 °C": {"log10_per_second": {"HSE06": 11.8, "HISS": 11.4}, "spread_in_decades": 0.4, "rate_over_that_with_D_for_every_moving_H": 2.2}}, "electrons_in_HSE06": {"gap of bixbyite In₂O₃, eV": 2.6, "start": {"iao_charges": {"H231": -0.25, "Al140": 1.27, "Al143": 1.15, "Al164": 1.34, "O206": -0.83}, "localised orbitals over the valence edge of bixbyite In₂O₃": [{"eV": -0.03, "spin": "both", "filling": 1.0, "largest_shares": {"H231": 0.34, "O206": 0.11, "O227": 0.08, "O224": 0.06}}]}, "top": {"iao_charges": {"H231": 0.13, "Al140": 1.09, "Al143": 1.01, "Al164": 1.33, "O206": -0.79}, "localised orbitals over the valence edge of bixbyite In₂O₃": [{"eV": 1.23, "spin": "both", "filling": 1.0, "largest_shares": {"H231": 0.24, "O206": 0.22, "Al143": 0.15, "Al140": 0.1}}]}, "end": {"iao_charges": {"H231": 0.32, "Al140": 1.0, "Al143": 0.86, "Al164": 1.33, "O206": -0.72}, "localised orbitals over the valence edge of bixbyite In₂O₃": [{"eV": 1.43, "spin": "both", "filling": 1.0, "largest_shares": {"Al143": 0.27, "Al140": 0.19, "H231": 0.15, "O206": 0.05}}]}}, "ends_in_HSE06": {"start": [{"atom": "H231", "bonds_angstrom": {"Al143": 1.645}}, {"atom": "Al140", "bonds_angstrom": {"O227": 1.719, "O224": 1.748, "O205": 1.771, "O216": 1.957}, "bond_angles_degrees": [91.9, 93.5, 95.3, 111.2, 117.2, 130.5]}, {"atom": "Al143", "bonds_angstrom": {"H231": 1.645, "O120": 1.829, "O114": 1.888, "O206": 1.932, "O113": 2.01}}, {"atom": "Al164", "bonds_angstrom": {"O225": 1.808, "O199": 1.859, "O221": 1.899, "O184": 1.924, "O171": 1.966}}, {"atom": "O206", "bonds_angstrom": {"Al143": 1.932, "Al156": 1.971, "In46": 2.127, "In48": 2.347}, "bond_angles_degrees": [94.2, 96.6, 99.0, 116.0, 123.3, 125.3]}], "end": [{"atom": "H231", "bonds_angstrom": {"O206": 0.991}}, {"atom": "Al140", "bonds_angstrom": {"O227": 1.738, "O224": 1.778, "O205": 1.79, "Al143": 2.82}, "bond_angles_degrees": [94.3, 106.3, 108.9, 113.4, 114.9, 116.2]}, {"atom": "Al143", "bonds_angstrom": {"O113": 1.812, "O120": 1.824, "O114": 1.859, "Al140": 2.82}, "bond_angles_degrees": [87.0, 89.1, 91.4, 125.4, 127.6, 135.9]}, {"atom": "Al164", "bonds_angstrom": {"O225": 1.806, "O199": 1.848, "O221": 1.91, "O184": 1.939, "O171": 1.974}}, {"atom": "O206", "bonds_angstrom": {"H231": 0.991, "Al156": 1.887, "In46": 2.149, "In48": 2.415}, "bond_angles_degrees": [96.3, 97.0, 98.9, 109.1, 113.6, 135.9]}]}, "near_atoms_in_HSE06_angstrom": {"start": {"H231": [-1.26, 0.34, 0.65], "O206": [1.0, -0.06, -0.39], "Al143": [-0.11, 1.42, 0.17], "Al140": [-2.54, -1.16, -0.03], "In46": [0.31, -1.17, -2.06], "O205": [-1.27, -1.99, -0.95], "Al156": [1.57, -1.55, 0.77], "O199": [1.49, -0.37, 2.13], "O114": [0.99, 2.61, -0.79], "O171": [0.14, -2.44, 1.54], "O120": [0.55, 2.26, 1.65], "In48": [2.51, 1.3, -1.57], "O113": [-1.56, 2.48, -0.73], "O227": [-3.31, 0.04, -0.98], "O224": [-2.9, -1.18, 1.68], "Al164": [0.2, -1.28, 3.12], "O117": [1.97, -2.67, -0.59], "O100": [1.6, 0.26, -3.17], "Al147": [1.86, 3.28, 0.89], "O184": [-0.41, 0.42, 3.78], "Al136": [0.69, 1.81, 3.38], "O172": [4.09, 0.12, -0.86], "In43": [-0.23, 3.95, -1.94], "Al130": [-2.98, 3.31, -0.07], "O216": [-3.87, -2.56, -0.39]}, "top, those over 0.1 Å from the start": {"H231": [0.0, 0.0, 0.0], "O206": [1.15, -0.37, -0.43], "Al143": [-0.39, 1.76, 0.23], "Al140": [-2.05, -0.7, 0.04], "In46": [0.3, -1.23, -2.15], "Al156": [1.65, -1.7, 0.79], "O114": [0.9, 2.59, -0.76], "O120": [0.43, 2.33, 1.72], "O113": [-1.69, 2.61, -0.69], "O227": [-3.22, 0.11, -0.94], "O224": [-2.75, -1.1, 1.6], "O117": [2.01, -2.85, -0.55], "Al130": [-3.13, 3.34, -0.04], "O216": [-4.11, -2.67, -0.46]}, "end, those over 0.1 Å from the start": {"H231": [0.49, -0.06, 0.02], "O206": [1.29, -0.45, -0.43], "Al143": [-0.49, 1.76, 0.25], "Al140": [-2.03, -0.59, 0.07], "In46": [0.27, -1.21, -2.16], "O205": [-1.26, -1.87, -0.92], "Al156": [1.72, -1.78, 0.84], "O114": [0.87, 2.55, -0.75], "O120": [0.41, 2.32, 1.73], "O113": [-1.7, 2.69, -0.72], "O227": [-3.25, 0.13, -0.94], "O224": [-2.78, -1.11, 1.59], "O117": [2.05, -2.89, -0.53], "Al147": [1.8, 3.21, 0.94], "Al130": [-3.15, 3.37, -0.04], "O216": [-4.14, -2.67, -0.47]}}, "run_times": ["r²SCAN relaxation in our DFT code (230 atoms): 73 s on 16 vCPUs (AMD EPYC).", "r²SCAN single point with a search for lower states in our DFT code, 4 runs (230 atoms): 100 to 192 s each on 16 vCPUs (AMD EPYC, Intel Xeon).", "sketches of the reaction's routes from a model of springs: 4 s on 2 vCPUs (AMD EPYC).", "searches for saddles and their ends with a learned potential, and not DFT (230 atoms): 25 s on one shared H100.", "r²SCAN single point in our DFT code, 4 runs (230 atoms): 30 to 40 s each on 16 vCPUs (AMD EPYC, Intel Xeon).", "r²SCAN relaxation of a reaction's end in our DFT code, 2 runs (230 atoms): 83 to 102 s each on 16 vCPUs (AMD EPYC, Intel Xeon).", "r²SCAN elastic band in our DFT code (230 atoms): 717 s on 16 vCPUs (Intel Xeon).", "HSE06 relaxation in our DFT code (230 atoms): 186 s on 16 vCPUs (AMD EPYC).", "HSE06 single point with a search for lower states in our DFT code (230 atoms): 371 s on 32 vCPUs (AMD EPYC).", "HSE06 relaxation of a reaction's end in our DFT code, 2 runs (230 atoms): 16 to 23 s each on one H200.", "HSE06 elastic band in our DFT code (230 atoms): 69 s on one H200.", "HSE06 single point with a search for lower states in our DFT code, 3 runs (230 atoms): 27 to 41 s each on one H200.", "HISS single point with a search for lower states in our DFT code, 3 runs (230 atoms): 42 to 50 s each on one H200.", "HISS single point with a search for lower states in our DFT code (230 atoms): 462 s on 32 vCPUs (AMD EPYC).", "r²SCAN displacements of hydrogen in our DFT code, 3 runs (230 atoms): 143 to 218 s each on 16 vCPUs (AMD EPYC, Intel Xeon)."]}